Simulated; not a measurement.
{"title": "A matched pair for the selective deposition of HfO₂: Hf(NMe₂)₄, with SiMe₃(NEt₂) as the inhibitor, on W(110) and on Si₃N₄", "precursor": "Hf(NMe₂)₄ [tetrakis(dimethylamido)hafnium]", "inhibitor": "SiMe₃(NEt₂) [(diethylamino)trimethylsilane]", "co-reactant": "H₂O [water]", "series": ["Selective deposition: Hf(NMe₂)₄ [tetrakis(dimethylamido)hafnium], after each inhibitor, on two surfaces. The first is bare W(110), and the second is amorphous Si₃N₄ with 4.3 NH₂ and 4.3 NH per nm²"], "method": "Plane-wave PAW DFT, on periodic slabs. Learned potentials quenched any glass and proposed the poses and paths, and r²SCAN+rVV10 refined the lowest, so it gives the structures, bond lengths and charges. The other functionals' energies are single points on those structures, with hybrids only where the slab has a gap. A lower pose or path may exist, and only a few sorts of first reaction were searched. On a layer those were up to three sorts at what is left of the surface, and one attack on the inhibitor.", "known_errors": "Such calculations failed our test of whether they predict a measured selectivity. A kinetic rule, which we fixed beforehand, turned their energies into a call of growth on one surface, on the other, or with no selectivity. It was right for 22 of 50 published cases (44%), where always saying “no selectivity” is right for 25. Of the 25 selective cases it got 6 and had 3 backwards, and it called 9 of the other 25 selective. Where all the functionals agreed it was right for 19 of 38. On 24 further cases it got 11, as does that same guess. This tests the slabs, the energies and that rule together, and says nothing of any one energy's accuracy. The simpler comparisons of rates that are given here weren't tested themselves, and neither they nor the methods' agreement should be read as a forecast of whether or where a film grows. Each surface is one small, ideal patch, which is taken to stay as it is. A rate is that of the most reactive site that was found, however scarce, so a face with few such sites can seem as reactive as one with many. Steps, grain boundaries, dirt, later reactions, the precursor's decomposition in the gas and the growth of nuclei are left out, so a ratio of first steps' rates isn't a film's selectivity. This method's transition states missed our check against measurements: r²SCAN+rVV10 put 18 of 19, mostly of small molecules on silicon and metals, lower against the gas than experiments do, and was off by 0.38 eV on average (76% of their mean size, or 3.7 decades in a rate at 250 °C), and rev-vdW-DF2 by 0.30 eV (59%). A second check judged r²SCAN+rVV10's mean errors by pass marks that we fixed beforehand. Its measurements are mostly of small molecules, and its desorptions mostly of weakly bound ones, near 200 K. The 55 free-energy barriers to desorption from metals were 22% off, mostly too high, which passes, but is no better than guessing one value for all (rev-vdW-DF2 was 30% off, mostly too low, and misses). Without Au and Ag r²SCAN+rVV10's error is 32%, which would miss. The 31 on bare oxides and graphite were 18% off, which passes (rev-vdW-DF2 was 29% off, and misses). The 20 prefactors of desorption were 1.5 decades off, mostly too high, which only just passes, but is no better than guessing one value for all. The 16 free-energy barriers to a first reaction on metals were 26% off, mostly too low, which misses (rev-vdW-DF2 was 26% off, mostly too low, and misses). The 14 free-energy barriers to a layer's decomposition on metals were 51% off, mostly too high, which misses, and is no better than guessing one value for all (rev-vdW-DF2 was 50% off, and misses). The worst was four times too high, in a perfect layer that left its fragments no free site, and 3 more layers gave no value. The 10 chances that a precursor reacts at a collision were 4.2 decades off, too high in 8, which misses, and is no better than guessing one value for all (rev-vdW-DF2 was 4.0 decades off, too high in 8, and misses). About half of those references are our estimates from the dose that saturates a face, whereas the calculation is for its best site. The 12 chances that H₂ or CH₄ reacts at a collision with a metal were 1.6 decades off, too high in 12, which passes (rev-vdW-DF2 was 1.0 decades off, too high in 10, and passes). The 43 full layers' densities were 27% off, which misses. On metals the outcome was right for 42 of 43 molecules that react on heating, and 18 of 27 that leave whole, which misses. Another 5 of its slowest cases hadn't ended. No rate was checked for a precursor of Mo, Ru or Hf, on a native oxide, or for any precursor on a layer. The Si₃N₄ slab isn't in its lowest form. The values here count from the slab as it was prepared, unless they say otherwise.", "definitions": "Energies are electronic ones, in eV, with no zero-point term. A binding energy, a top and a reaction energy count from the surface and the molecule apart, and are negative where they lie lower. A reaction's top is its highest saddle, or what stands in for one, and its products may lie higher still. Its barrier is that top above the whole molecule's bound state, as it's given. No barrier was searched between that state and the gas or a path's start, so the desorption barrier is taken as the binding's size. A reaction's values are those of the site where its path was followed, and its product may lie lower at another. A table of the fastest reaction's rates takes each method's own fastest at each temperature. But on a layer each reaction's way in from the gas was followed too, and gives the top where it's the harder step. A layer's loss counts from the intact layer, with any co-reactant apart. It's that of one of the better-held molecules, so a weaker one may go sooner, and the last ones later. A method that has no value for it is given r²SCAN+rVV10's in the fates. Those and the uptakes are a freshly dosed layer's, before any co-reactant. A star marks what is bound to the surface, and ·H a molecule or ligand that has taken up a hydrogen.", "rates": {"about": "Rates are by transition-state theory, from each named method's energies on r²SCAN+rVV10's structures, with a value for each temperature. The spread is the range of the methods' logarithms. rev-vdW-DF2 and optB88-vdW are close kin, so their agreement shows little. Gases are ideal, with their translation, rigid rotation, symmetry number and spin. Calculated vibrations are r²SCAN+rVV10's harmonic ones, of the whole molecule and of the surface's light atoms that it engages. A small imaginary one counts as real, and any under 50 cm⁻¹ is raised to that. Estimated vibrations come from a rule of ours, which turns a gas's rigid motions into soft vibrations and is fitted to calculated ones, so their prefactors are only typical ones. On 919 calculated states, most of them outside that fit, it misses the free energy's thermal part by 12% on average (about 13-fold in a rate at 280 °C), and by far more with bulky ligands, so it's shifted to match a like calculated state where there is one. For a bulky precursor that is bonded or reacting on an insulator's layer, that shift instead comes from fits of ours to how tightly its structure is held, made on about 4,000 calculated states. With each face left out in turn, they miss those states' thermal part by 5% on average (about threefold in a rate at 250 °C). They're less sure in the most crowded states, and at a top that is no saddle. On a conductor's layer the same fits are used, and are less sure, since they were made on insulators. They're corrected there by half of their mean miss on the clean face, for that precursor or else for others. Every site is taken to cover 0.2 nm², to match the calculated one, to ignore its neighbours and to trap each molecule that strikes it while it's empty. Desorption follows from that by detailed balance. “At once” marks a constant over kT/h, about 10¹³ s⁻¹, where this theory fails and no spread is given. A reaction's rate is how fast an unreacted site is converted for good, if that were its only reaction. A product can fall back until its by-product leaves, or until a further step uses it up, which is assumed to take a second. Only the time that a site spends unreacted is counted, so a rate can exceed that step's. A layer's group that leaves as a molecule counts as lost only once it's in the gas. An H atom that splits off an arriving molecule on a metal is assumed not to return. The rate includes the wait for a molecule, so it can't exceed the collisions, and methods that all reach that limit may still differ on the barrier. Tunnelling, other conformers and a weakly bound molecule's free gliding are left out, so the spread isn't the whole error. These are single steps on an ideal face, and not rates of growth.", "celsius": [150, 250, 350], "pressures_Pa": {"precursor": 10, "inhibitor": 100, "co-reactant": 100}}, "surfaces": {"W(110)": {"is": "bare W(110)", "work_function_eV": {"r²SCAN+rVV10": 4.99}}, "Si₃N₄": {"is": "amorphous Si₃N₄ with 4.3 NH₂ and 4.3 NH per nm²", "note": "This is one patch of 1.2 nm² of one glass, whose sites differ from each other and from other patches'. Its top has tetrahedra that share an edge, which may be unusually reactive.", "slab's_band_edges_from_the_vacuum_eV": {"r²SCAN+rVV10": {"highest_filled": -4.53, "lowest_empty": -0.76}, "HSE06-D3(BJ)": {"highest_filled": -5.15, "lowest_empty": -0.75}}}}, "precursor_on_the_clean_surfaces": {"W(110)": {"whole_molecule": {"held_by": "3 bonds between its Hf and the face's W and 3 bonds between its N and the face's W", "shortest_distances_Å": {"its Hf to the face's W": 2.97, "its N to the face's W": 2.3}, "its_most_stretched_bond": "Hf–N, by 7%", "bader_charge_of_the_bound_molecule_e": -0.37, "binding_energy_eV": {"r²SCAN+rVV10": -4.02, "rev-vdW-DF2": -3.41, "optB88-vdW": -3.36, "spread": "0.66 eV (16%)"}, "vibrations": "calculated", "desorption": {"log10_prefactor_per_second_at_250_C": 23.8, "log10_rate_constant_per_second": {"r²SCAN+rVV10": [-23.7, -14.6, -8.5], "rev-vdW-DF2": [-16.6, -8.8, -3.6], "optB88-vdW": [-15.9, -8.3, -3.2], "spread": [7.8, 6.3, 5.3]}}}, "fastest_reaction_by_r²SCAN+rVV10_at_250_C": {"equation": "Hf(NMe₂)₄ → C₈H₂₃HfN₄* + H*, by C–H scission", "sort": "scission of one of its C–H bonds", "lengths_at_its_top_Å": {"C–H, parting": 1.48}, "bader_charge_of_the_gas's_atoms_at_its_end_e": -1.24, "barrier_eV": {"r²SCAN+rVV10": 0.4, "rev-vdW-DF2": 0.37, "optB88-vdW": 0.44, "spread": "0.07 eV (18%)"}, "vibrations": "calculated", "log10_prefactor_per_second_at_250_C": 13.2}, "log10_rate_of_the_fastest_reaction_per_site_per_second": {"r²SCAN+rVV10": [4.1, 4.1, 4.0], "rev-vdW-DF2": [4.1, 4.1, 4.0], "optB88-vdW": [4.1, 4.1, 4.0], "spread": [0.0, 0.0, 0.0]}, "other_reactions": [{"equation": "Hf(NMe₂)₄ → Hf(NMe₂)₃* + NMe₂*", "doubts": ["Some of these results are doubtful; see the notes after them."], "notes_on_the_results": {"doubts": ["At 250 °C its product mostly falls back.", "One of its bonds parts where no saddle was located, so its saddle is that of another stage."]}}]}, "Si₃N₄": {"cell": "1.16 nm², 105 atoms before the gas, 1×1 k-points and 510 eV", "doubts": ["Some of these results are doubtful; see the notes after them."], "whole_molecule": {"held_by": "1 bond between its N and the face's Si and 2 bonds between its Hf and the face's N", "shortest_distances_Å": {"its N to the face's Si": 1.94, "its Hf to the face's N": 2.43}, "its_most_stretched_bond": "Hf–N, by 20%", "bader_charge_of_the_bound_molecule_e": -0.08, "binding_energy_eV": {"r²SCAN+rVV10": -1.25, "rev-vdW-DF2": -0.98, "optB88-vdW": -1.29, "HSE06-D3(BJ)": -1.34, "ωB97M-V": -1.46, "spread": "0.48 eV (38%)"}, "vibrations": "calculated", "desorption": {"log10_prefactor_per_second_at_250_C": 23.6, "log10_rate_constant_per_second": {"r²SCAN+rVV10": [10.5, 13.0, "at once"], "rev-vdW-DF2": ["at once", "at once", "at once"], "optB88-vdW": [9.9, 12.6, "at once"], "HSE06-D3(BJ)": [9.3, 12.1, "at once"], "ωB97M-V": [7.9, 10.9, 13.0]}}}, "fastest_reaction_by_r²SCAN+rVV10_at_250_C": {"equation": "N–H* + Hf(NMe₂)₄ → N–Hf(NMe₂)₃* + HNMe₂", "doubts": ["Some of these results are doubtful; see the notes after them."], "sort": "exchange of its NMe₂ with the face's N–H", "lengths_at_its_top_Å": {"N–H, parting": 1.32, "H–N, forming": 1.27, "Hf–N, forming": 2.56}, "barrier_eV": {"r²SCAN+rVV10": 0.34, "rev-vdW-DF2": 0.35, "optB88-vdW": 0.35, "HSE06-D3(BJ)": 0.41, "ωB97M-V": 0.47, "spread": "0.13 eV (38%)"}, "top_eV": {"r²SCAN+rVV10": -0.91, "rev-vdW-DF2": -0.63, "optB88-vdW": -0.94, "HSE06-D3(BJ)": -0.93, "ωB97M-V": -0.99, "spread": "0.36 eV (40%)"}, "reaction_energy_with_the_by_product_in_the_gas_eV": {"r²SCAN+rVV10": -0.33, "rev-vdW-DF2": -0.21, "optB88-vdW": -0.4, "HSE06-D3(BJ)": -0.52, "ωB97M-V": -0.39, "spread": "0.31 eV (94%)"}, "the_same_with_the_product_settled_to_a_lower_form_which_the_rates_do_not_use_eV": {"r²SCAN+rVV10": -1.11, "rev-vdW-DF2": -0.92, "optB88-vdW": -1.14, "HSE06-D3(BJ)": -1.28, "ωB97M-V": -1.27, "spread": "0.36 eV (32%)"}, "desorption_barrier_of_the_by_product_eV": {"r²SCAN+rVV10": 0.65, "rev-vdW-DF2": 0.51, "optB88-vdW": 0.64, "HSE06-D3(BJ)": 0.53, "ωB97M-V": 0.73, "spread": "0.22 eV (34%)"}, "vibrations": "calculated", "log10_prefactor_per_second_at_250_C": 13.1, "notes_on_the_results": {"doubts": ["A neighbouring proton served, and at the path's end its group hasn't got the reacting group's own in return.", "On its path the molecule comes near its periodic image, so the values include that contact."]}}, "log10_rate_of_the_fastest_reaction_per_site_per_second": {"r²SCAN+rVV10": [3.3, 1.8, 0.5], "rev-vdW-DF2": [0.6, -0.8, -1.7], "optB88-vdW": [3.8, 2.1, 0.8], "HSE06-D3(BJ)": [3.8, 2.1, 0.7], "ωB97M-V": [3.9, 2.6, 1.1], "spread": [3.3, 3.4, 2.8]}, "other_reactions": [{"equation": "Hf(NMe₂)₄ → HfC₈H₂₄N₄*, with new covalent bonds, with further changes of bonds", "doubts": ["Some of these results are doubtful; see the notes after them."], "r²SCAN+rVV10": {"top_eV": 0.07, "reaction_energy_eV": -2.14}, "notes_on_the_results": {"doubts": ["Bonds other than its own changed too, and the energies include that.", "Its reaction energy is that of a lower form of the product, to which no way was calculated."]}}], "notes_on_the_results": {"doubts": ["The bound molecule has a bond far longer than in the gas (Hf–N, by 20%), so it's only loosely called whole."]}}}, "inhibitor_on_the_clean_surfaces": {"W(110)": {"whole_molecule": {"held_by": "1 bond between its N and the face's W", "shortest_distances_Å": {"its N to the face's W": 2.6}, "its_most_stretched_bond": "Si–N, by 6%", "bader_charge_of_the_bound_molecule_e": -0.1, "binding_energy_eV": {"r²SCAN+rVV10": -1.18, "rev-vdW-DF2": -0.91, "optB88-vdW": -0.96, "spread": "0.27 eV (23%)"}, "vibrations": "calculated", "desorption": {"log10_prefactor_per_second_at_250_C": 19.0, "log10_rate_constant_per_second": {"r²SCAN+rVV10": [5.2, 7.9, 9.6], "rev-vdW-DF2": [8.5, 10.5, 11.9], "optB88-vdW": [7.9, 10.0, 11.5], "spread": [3.3, 2.6, 2.3]}}}, "fastest_reaction_by_r²SCAN+rVV10_at_250_C": {"equation": "SiMe₃(NEt₂) → C₇H₁₈NSi* + H*, by C–H scission", "doubts": ["Some of these results are doubtful; see the notes after them."], "sort": "scission of one of its C–H bonds", "lengths_at_its_top_Å": {"C–H, parting": 1.37}, "bader_charge_of_the_gas's_atoms_at_its_end_e": -1.17, "barrier_eV": {"r²SCAN+rVV10": 0.38, "rev-vdW-DF2": 0.42, "optB88-vdW": 0.52, "spread": "0.14 eV (37%)"}, "vibrations": "calculated", "log10_prefactor_per_second_at_250_C": 11.8, "notes_on_the_results": {"doubts": ["Its reaction energy is that of a lower form of the product, to which no way was calculated."]}}, "log10_rate_of_the_fastest_reaction_per_site_per_second": {"r²SCAN+rVV10": [5.3, 5.3, 5.0], "rev-vdW-DF2": [4.9, 3.6, 2.7], "optB88-vdW": [4.3, 3.1, 2.3], "spread": [1.0, 2.2, 2.7]}, "other_reactions": [{"equation": "SiMe₃(NEt₂) → SiMe₃* + NEt₂*", "doubts": ["Some of these results are doubtful; see the notes after them."], "notes_on_the_results": {"doubts": ["Its reaction energy is that of a lower form of the product, to which no way was calculated."]}}]}, "Si₃N₄": {"cell": "1.16 nm², 105 atoms before the gas, 1×1 k-points and 510 eV", "whole_molecule": {"held_by": "1 hydrogen bond between its N and the face's H", "shortest_distances_Å": {"its N to the face's H": 2.25}, "bader_charge_of_the_bound_molecule_e": 0.0, "binding_energy_eV": {"r²SCAN+rVV10": -0.8, "rev-vdW-DF2": -0.72, "optB88-vdW": -0.99, "HSE06-D3(BJ)": -0.87, "ωB97M-V": -0.92, "spread": "0.27 eV (34%)"}, "vibrations": "calculated", "desorption": {"log10_prefactor_per_second_at_250_C": 18.1, "log10_rate_constant_per_second": {"r²SCAN+rVV10": [9.8, 11.4, 12.5], "rev-vdW-DF2": [10.9, 12.3, "at once"], "optB88-vdW": [7.6, 9.6, 11.0], "HSE06-D3(BJ)": [9.0, 10.8, 11.9], "ωB97M-V": [8.5, 10.4, 11.6], "spread": [3.3, 2.7, null]}}}, "fastest_reaction_by_r²SCAN+rVV10_at_250_C": {"equation": "N–H* + SiMe₃(NEt₂) → N–SiMe₃* + HNEt₂", "sort": "exchange of its NEt₂ with the face's N–H", "lengths_at_its_top_Å": {"N–H, parting": 1.76, "H–N, forming": 1.05, "Si–N, forming": 2.27}, "barrier_eV": {"r²SCAN+rVV10": 1.48, "rev-vdW-DF2": 1.43, "optB88-vdW": 1.48, "HSE06-D3(BJ)": 1.47, "ωB97M-V": 1.54, "spread": "0.11 eV (7%)"}, "top_eV": {"r²SCAN+rVV10": 0.68, "rev-vdW-DF2": 0.71, "optB88-vdW": 0.49, "HSE06-D3(BJ)": 0.6, "ωB97M-V": 0.63, "spread": "0.22 eV (32%)"}, "reaction_energy_with_the_by_product_in_the_gas_eV": {"r²SCAN+rVV10": -0.35, "rev-vdW-DF2": -0.29, "optB88-vdW": -0.4, "HSE06-D3(BJ)": -0.5, "ωB97M-V": -0.41, "spread": "0.21 eV (60%)"}, "the_same_with_the_product_settled_to_a_lower_form_which_the_rates_do_not_use_eV": {"r²SCAN+rVV10": -0.5, "rev-vdW-DF2": -0.45, "optB88-vdW": -0.54, "HSE06-D3(BJ)": -0.62, "ωB97M-V": -0.54, "spread": "0.17 eV (34%)"}, "desorption_barrier_of_the_by_product_eV": {"r²SCAN+rVV10": 0.63, "rev-vdW-DF2": 0.57, "optB88-vdW": 0.76, "HSE06-D3(BJ)": 0.66, "ωB97M-V": 0.7, "spread": "0.19 eV (30%)"}, "vibrations": "calculated", "log10_prefactor_per_second_at_250_C": 10.7}, "log10_rate_of_the_fastest_reaction_per_site_per_second": {"r²SCAN+rVV10": [-11.6, -9.8, -8.6], "rev-vdW-DF2": [-12.0, -10.2, -8.9], "optB88-vdW": [-9.3, -8.0, -7.1], "HSE06-D3(BJ)": [-10.6, -9.0, -7.9], "ωB97M-V": [-11.0, -9.4, -8.2], "spread": [2.7, 2.2, 1.8]}}}, "inhibitor_layers": {"W(110)": {"form": "a layer of SiC₇H₁₈N from SiMe₃(NEt₂), held by C–W and N–W bonds (SiMe₃(NEt₂) → SiC₇H₁₈N* + ½ H₂)", "doubts": ["Some of these results are doubtful; see the notes after them."], "molecules_in_the_cell": 3, "molecules_per_nm2": 2.0, "height_Å": 5.5, "bonds_to_the_face": {"Si–W": {"for_each_molecule": 0.7, "mean_Å": 3.15}, "C–W": {"for_each_molecule": 3.0, "mean_Å": 2.38}, "N–W": {"for_each_molecule": 0.7, "mean_Å": 2.46}}, "share_of_the_face_hidden_from_above": 0.94, "widest_opening_from_above_Å": 1.3, "widest_opening_with_one_missing_Å": 6.2, "energy_of_adding_the_first_eV": {"r²SCAN+rVV10": -1.52, "rev-vdW-DF2": -1.26, "optB88-vdW": -1.21, "spread": "0.31 eV (20%)"}, "loss_by_heat": {"equation": "C₇H₁₈NSi* → CH₂* + C₆H₁₆NSi*", "doubts": ["Only the scission of one of each molecule's Si–C bonds was searched. Its other bonds may part far sooner.", "Some of these results are doubtful; see the notes after them."], "vibrations": "calculated and estimated", "log10_rate_of_crossing_its_top_per_molecule_per_second": {"r²SCAN+rVV10": [11.0, 11.3, 11.5], "rev-vdW-DF2": [11.9, 12.0, 12.1], "optB88-vdW": [11.7, 11.9, 12.0], "spread": [0.9, 0.7, 0.6]}, "notes_on_the_results": {"doubts": ["By r²SCAN+rVV10 at 250 °C its product mostly falls back, so its rate of crossing is an upper limit on its decomposing by this path.", "In C₇H₁₈NSi* → CH₂* + C₆H₁₆NSi* nothing was followed to the gas. Its products lie where the path ended, which may be far above their lowest places. So the molecule may decompose nearly as fast as it crosses that top."]}}, "loss_by_H₂O": {"equation": "C₇H₁₈NSi* + H₂O → SiMe₃(NEt₂) + OH*", "doubts": ["Some of these results are doubtful; see the notes after them."], "reaction_energy_with_the_by_product_in_the_gas_eV": {"r²SCAN+rVV10": 0.07, "rev-vdW-DF2": -0.12, "optB88-vdW": -0.09, "spread": "0.19 eV"}, "the_same_with_the_product_settled_to_a_lower_form_which_the_rates_do_not_use_eV": {"r²SCAN+rVV10": -0.06, "rev-vdW-DF2": -0.21, "optB88-vdW": -0.16, "spread": "0.15 eV"}, "vibrations": "calculated", "log10_rate_per_molecule_per_second": {"r²SCAN+rVV10": [-6.0, -4.3, -3.1], "rev-vdW-DF2": [-6.7, -4.9, -3.6], "optB88-vdW": [-4.9, -3.4, -2.4], "spread": [1.8, 1.5, 1.2]}, "notes_on_the_results": {"doubts": ["The layer is crowded, in that its weakest molecule gains 0.3 eV less than a lone one in r²SCAN+rVV10. Any one molecule's loss can relieve that, so a fast loss may only thin the layer."]}}, "notes_on_the_results": {"doubts": ["The program warned of the cell with 4 molecules (density in vacuum)."]}}, "Si₃N₄": {"no_layer": "No layer was built, since by r²SCAN+rVV10 the whole molecule leaves within a second even at 100 °C, and no reaction that was found would leave a lasting product within an hour at 1 kPa and up to 400 °C."}}, "precursor_on_a_layer_with_one_molecule_missing": {"W(110)": {"note": "These take the layer as given, though r²SCAN+rVV10 doesn't show it to stay at 150 or 250 or 350 °C.", "cell": "1.48 nm², with 138 atoms in the slab and its layer, 2×2 k-points and a cutoff of 510 eV", "not_searched": ["No further reaction was searched, since in the learned potential the precursor reacts freely with the face itself."], "whole_molecule": {"held_by": "bonding of its N to the face's W and bonding of its Hf to the face's W", "shortest_distances_Å": {"its Hf to the face's W": 3.21, "its N to the face's W": 2.23}, "height_of_its_Hf_above_the_undisturbed_layer's_highest_heavy_atom_Å": -1.6, "bader_charge_of_the_bound_molecule_e": -0.29, "binding_energy_eV": {"r²SCAN+rVV10": -1.81, "rev-vdW-DF2": -1.32, "optB88-vdW": -1.58, "spread": "0.49 eV (27%)"}, "vibrations": "estimated", "desorption": {"log10_prefactor_per_second_at_250_C": 25.9, "log10_rate_constant_per_second": {"r²SCAN+rVV10": [4.5, 8.6, 11.3], "rev-vdW-DF2": [10.3, "at once", "at once"], "optB88-vdW": [7.3, 10.9, "at once"], "spread": [5.8, null, null]}}}, "fastest_reaction_by_r²SCAN+rVV10_at_250_C": {"equation": "Hf(NMe₂)₄ → C₈H₂₃HfN₄* + H*, by C–H scission", "doubts": ["Some of these results are doubtful; see the notes after them."], "sort": "scission of one of its C–H bonds", "lengths_at_its_top_Å": {"C–H, parting": 1.47}, "barrier_eV": {"r²SCAN+rVV10": 0.21, "rev-vdW-DF2": 0.19, "optB88-vdW": 0.27, "spread": "0.08 eV (38%)"}, "vibrations": "estimated", "log10_prefactor_per_second_at_250_C": 13.6, "notes_on_the_results": {"doubts": ["Its saddle wasn't followed down to the reactants and the products."]}}, "log10_rate_of_the_fastest_reaction_per_site_per_second": {"r²SCAN+rVV10": [4.1, 4.1, 4.0], "rev-vdW-DF2": [4.1, 2.9, 1.2], "optB88-vdW": [4.1, 4.0, 2.5], "spread": [0.0, 1.2, 2.8]}}}, "comparison": {"about": "These are calculated steps on ideal slabs, and no forecast of whether or where a film grows, even where the methods agree. A rule that we built on such steps called 22 of 50 published cases of selective deposition rightly (44%), where always saying “no selectivity” gets 25. What follows comes from the same states as the rates above. The precursor's uptake is how often an empty site gains it for at least a second. Where the bound molecule stays that long, every collision is assumed to count, less any that a calculated saddle before that state turns back. Otherwise it's the collisions times the chance of its likeliest reaction that leaves its central atom there. It has a range where a product can fall back or carry that atom off, or where the whole molecule, if it ignored its neighbours, would fill most sites but leaves within a second, as the further step that uses that state up takes a second or no time. Where r²SCAN+rVV10 has a by-product leave within that second, its calculated exit is the further step, and gives no range. By our own criterion the inhibitor stays where a lone molecule takes the layer's form within 100 s at 100 Pa, and then can't return to the gas within a second. A form that loses an H to a metal, or an acidic one to a bare metallic nitride's N or a metal's adsorbed O (whose hop to the metal is assumed), stays instead unless it's over 0.2 eV uphill in free energy, with that H adsorbed or gone as H₂ at 0.1 Pa, and always where we lack the H's energy. The layer is then taken to be complete, unless heat removes one of its molecules, or takes one over the top of a scission on a metal (other than a β hydrogen's), within a second, which may only thin it, and the precursor then has no rate. Nor has it where a form that wouldn't last crosses such a top, or loses one of two fragments other than H, sooner than it returns to the gas. Otherwise, where no form stays the surface is taken to be clean, though a few molecules may still break there, and where only another form does, whose layer wasn't calculated, the precursor has no rate. A layer is full by our own cut-off on what a further molecule gains, and a missing molecule's site is as it was before the inhibitor came. Further bonds, cross-links and reactions of a molecule's leftover ligands are left out, and only a few sorts of loss were searched. A form that has given off a by-product is assumed not to return, though on a hydroxylated oxide it might, by taking a neighbouring OH's proton.", "the_inhibitor's_fate": {"W(110)": {"note": "These leave out a possible way of decomposing, which wasn't searched.", "r²SCAN+rVV10": ["thins or decomposes", "thins or decomposes", "thins or decomposes"], "rev-vdW-DF2": ["thins or decomposes", "thins or decomposes", "thins or decomposes"], "optB88-vdW": ["thins or decomposes", "thins or decomposes", "thins or decomposes"]}, "Si₃N₄": {"r²SCAN+rVV10": ["reacts too slowly to stay", "reacts too slowly to stay", "reacts too slowly to stay"], "rev-vdW-DF2": ["reacts too slowly to stay", "reacts too slowly to stay", "reacts too slowly to stay"], "optB88-vdW": ["reacts too slowly to stay", "reacts too slowly to stay", "reacts too slowly to stay"], "HSE06-D3(BJ)": ["reacts too slowly to stay", "reacts too slowly to stay", "reacts too slowly to stay"], "ωB97M-V": ["reacts too slowly to stay", "reacts too slowly to stay", "reacts too slowly to stay"]}}, "log10_of_the_precursor's_uptake_on_W(110)_over_that_on_Si₃N₄": {"without the inhibitor": {"r²SCAN+rVV10": [0.8, 2.3, 3.5], "rev-vdW-DF2": [3.5, 4.9, 5.8], "optB88-vdW": [0.3, 1.9, 3.3], "spread": [3.2, 3.0, 2.5]}}, "at_250_C": {"the inhibitor": "By r²SCAN+rVV10, on W(110) the inhibitor thins or decomposes, and on Si₃N₄ it reacts too slowly to stay. On W(110) heat breaks up a better-held molecule of the layer in very roughly 10^-11 s (C₇H₁₈NSi* → CH₂* + C₆H₁₆NSi*, -0.5 eV), though its fragments may rejoin. What that leaves can differ from the calculated gap.", "without the inhibitor": "By r²SCAN+rVV10, on W(110) the precursor binds by 4.0 eV and stays, and is assumed to be taken up at every collision, which is an upper limit, as any barrier on its way in is left out. On Si₃N₄ the precursor is taken up by reacting (N–H* + Hf(NMe₂)₄ → N–Hf(NMe₂)₃* + HNMe₂), at about 10^2 s⁻¹. Its calculated uptake is at least tenfold faster on W(110) by all 3 methods. It's over 1 s⁻¹ on both by r²SCAN+rVV10 and optB88-vdW."}}, "run_times": {"about": "Measured hours of all the calculations that this pair draws on, most of which other records share. A card is a GPU.", "programs": ["dft", "dft", "PET-MAD-S 1.6.0", "simple-dftd3 1.7"], "r²SCAN+rVV10": {"core_hours": 1718.3}, "rev-vdW-DF2": {"core_hours": 130.37}, "optB88-vdW": {"core_hours": 135.73}, "HSE06-D3(BJ)": {"core_hours": 0.15, "card_hours": 0.09}, "ωB97M-V": {"core_hours": 0.39, "card_hours": 0.14}, "searches, and other runs": {"core_hours": 427.85, "card_hours": 0.18}}}